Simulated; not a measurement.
{"step": "H2* + I* → HI* + H*", "face": "hexagonal MoSi₂(10-11)", "about": "Part of a network of reactions for the thermal atomic layer deposition of MoSi2 on itself. The slab was cut from the crystal at rev-vdW-DF2's lattice (a = 4.612, c = 6.600 Å), and is 6.8 Å thick, with its lowest 45% of atoms held and Si outermost. In rev-vdW-DF2 it had the lowest surface energy, by only 0.7%, of 24 endings of 6 low-index faces that aren't polar, each in its smallest cell, at chemical potentials midway between those of the film's equilibria with its two neighbouring solids. In rev-vdW-DF2's tests of this slab with Cl, CO and an adatom, a finer k-mesh than the energies' moved an energy of adsorption by up to 0.02 eV (1.5%), a wider cell (where the site was the same) by 0.02 eV (1.3%), and more held layers by 0.03 eV (2.0%), where the percentages are of those energies' mean size. The solid MoSi2 of a cycle's reactions is the usual form, against which this one's static energy is +0.028 eV an atom in rev-vdW-DF2. The film is taken to be this form of the crystal, though it may grow in another, or be amorphous.", "method": "Plane-wave PAW DFT in our DFT code. rev-vdW-DF2 made the structures and vibrations, from starts that learned potentials proposed, and r²SCAN+rVV10, optB88-vdW and RPBE are single points on those structures. optB88-vdW is close kin to rev-vdW-DF2, so their agreement shows little, and RPBE has no dispersion, so it binds large fragments too weakly. A star marks what is adsorbed. Each fragment is alone in its cell on a clean face, where a film that grows is crowded and rough. Energies are electronic, with no zero-point energy unless they say so. The slab is Mo18Si42, with its lowest 27 atoms held, in a cell of 1.07 nm² by 22.5 Å, with a dipole correction. Its k-mesh is 2×2 shifted for structures and 3×3 for energies, which are extrapolated from a Gaussian smearing of 0.2 eV. Each energy had a search for lower electronic states. rev-vdW-DF2's also tested for a magnet, and the other methods have spin only where it found one. Wavenumbers are with the slab held still, so by the reduced mass the stretch of a bond to one of its atoms is too low, by up to about half where that atom is much the lighter. Reactants and products are each at their lowest found, and apart, from runs that aren't among those timed here. For a metal complex that any cycle doses, a whole silane, H2, O2, O3 and N2O, that is only among the forms in which it lands from the gas. Atoms count as bonded within 1.22 times the sum of their covalent radii plus 0.1 Å, and hollows of different stacking aren't told apart.", "search": "The learned potential PET-MAD began 18 scans and 40 guesses with the bonds half made, and refined the lowest, which it also tried at 24 other places. Another learned potential climbed from 32 copies of the lowest tops. DFT tried 4 of the lowest paths, and a lower one may exist. Moves between sites and conformers are taken to be faster than the step. One calculator jumped between all these structures, which is the likely cause of any warning on its trajectory's energy.", "known_errors": ["Against 15 barriers of small molecules on Ru, Rh, Ir and NiAl, derived from measurements (three are those of functionals that match molecular beams, one of them RPBE), the mean absolute error was 0.41 eV (46% of the mean size) in rev-vdW-DF2, 0.50 (55%) in r²SCAN+rVV10, 0.35 (39%) in optB88-vdW and 0.16 (18%) in RPBE. On average rev-vdW-DF2 put the 7 from the gas 0.56 eV (77%) too low, the 5 splittings on the surface 0.29 eV (31%) too low and the 3 recombinations 0.28 eV (22%) too high. In rev-vdW-DF2, 29 differences between them of over 0.2 eV (0.87 on average) were 58% off, and 86% had the right sign. So rev-vdW-DF2 missed our pass mark (0.2 eV and 25%, with differences under 50% off and 85% right in sign). RPBE met it. Trends between faces are barely tested. No measured case had a halogen, a precursor or a large ligand, or was on Mo or a silicide.", "A random 162 steps were searched again on PET-MAD alone, about three times as hard and from another seed. In rev-vdW-DF2 its top was over 0.1 eV lower (about 14% of a typical barrier) in 24, and that much higher in 11. Only 10 of the lower ones were converged saddles that lead to the products, and those were at most 0.5 eV lower.", "As a test of the program alone, VASP made r²SCAN+rVV10 single points on the same structures for 1099 steps of smaller fragments without spin. Its barriers differed from our DFT code's by a mean 0.004 eV (0.6% of their mean size), and by at most 0.03."], "outcome": "The top is a saddle that was converged on DFT's forces, with a negative curvature along its mode. DFT relaxations from its two sides gave the structures before and after it. Those could stop at 0.05 eV/Å, so either may be a shelf and no true minimum. It's the highest point of a path of several stages, not all of which DFT followed.", "top_above_the_reactants_eV": {"rev-vdW-DF2": 1.23, "r²SCAN+rVV10": 1.27, "optB88-vdW": 1.28, "RPBE": 1.3, "range": "0.07 eV, 6% of their mean size (0.05 eV without RPBE)"}, "reaction_energy_eV": {"rev-vdW-DF2": 0.86, "r²SCAN+rVV10": 0.88, "optB88-vdW": 0.86, "RPBE": 0.76, "range": "0.12 eV, 14% of their mean size (0.02 eV without RPBE)", "signs": "agree"}, "rates": {"about": "By transition-state theory, at kT/h over the highest in free energy of the top and the two sides, with no tunnelling, diffusion or count of equivalent paths. Where two fragments meet, a constant is per site, and is to be multiplied by both coverages. The adsorbate's atoms vibrate harmonically on a rigid slab, with imaginary modes and those under 50 cm⁻¹ raised to that, which understates the entropy of what is loosely bound.", "°C": [200, 300, 400], "forward": {"rev-vdW-DF2_zero_point_change_to_the_top_eV": -0.06, "rev-vdW-DF2_prefactor_over_the_top_at_300_°C_per_s": "2.3e+10", "log10_rate_constant_per_s": {"rev-vdW-DF2": [-2.0, 0.1, 1.5], "r²SCAN+rVV10": [-2.4, -0.3, 1.2], "optB88-vdW": [-2.6, -0.4, 1.1], "RPBE": [-2.7, -0.5, 1.0], "range": [0.7, 0.6, 0.5], "range_without_RPBE": [0.6, 0.5, 0.4]}}, "backward": {"rev-vdW-DF2_zero_point_change_to_the_top_eV": -0.07, "rev-vdW-DF2_prefactor_over_the_top_at_300_°C_per_s": "2.7e+12", "log10_rate_constant_per_s": {"rev-vdW-DF2": [9.2, 9.8, 10.2], "r²SCAN+rVV10": [9.0, 9.6, 10.1], "optB88-vdW": [8.7, 9.4, 9.9], "RPBE": [7.4, 8.3, 8.9], "range": [1.8, 1.5, 1.3], "range_without_RPBE": [0.5, 0.4, 0.3]}}}, "in_rev-vdW-DF2": {"apart": {"H2*": "no bond to the slab", "I*": "I to 1 Mo and 1 Si", "H*": "H to 1 Mo and 1 Si", "HI*": "no bond to the slab"}, "along_the_path": {"before": {"eV_against_the_top_on_the_structures_mesh": -0.85, "parting_H1–H2_Å": 0.85, "forming_H1–I3_Å": 3.1, "bonded": "H to 1 Mo (×2); I to 1 Si"}, "top": {"eV_against_the_top_on_the_structures_mesh": 0.0, "parting_H1–H2_Å": 1.08, "forming_H1–I3_Å": 1.89, "bonded": "H to 1 Mo; I to 1 Si"}, "after": {"eV_against_the_top_on_the_structures_mesh": -0.34, "parting_H1–H2_Å": 2.23, "forming_H1–I3_Å": 1.64, "bonded": "H to 1 Mo and 1 Si"}}, "at_the_top": {"bonds_to_the_slab_Å": {"H2–Mo(s)": [2.04], "I3–Si(s)": [2.91]}, "own_bonds_Å": {"H1–I3": 1.89}, "bader_charge_e": -0.42, "bader_charges_e": {"H1": 0.12, "H2": -0.36, "I3": -0.18}, "work_function_eV": {"clean": 5.07, "with_it": 4.91}, "d_band_centre_of_the_bonded_atoms_when_clean_eV": -0.1, "largest_move_of_a_slab_atom_Å": 0.62, "wavenumbers_cm-1": "624i 34 54 86 479 669 746 882 1124", "structure_Å": "H1 0.00 0.00 1.06; H2 -0.50 0.70 0.41; I3 0.31 -1.55 2.10; Mo(s) 0.35 1.63 -1.20; Si(s) -0.34 -2.48 -0.58"}}, "notes_on_the_results": {"doubts": ["I* moves an atom of the slab by 0.85 Å, so it doesn't simply lie on the face as that was cut."]}, "run_times": ["a search for a fragment's poses with the learned potential PET-MAD (62 atoms): 110 s on 16 vCPUs (AMD EPYC).", "a search for a step's saddles with the learned potential PET-MAD (63 atoms): 843 s on 16 vCPUs (AMD EPYC).", "rev-vdW-DF2 search for a saddle and its ends in our DFT code, with the learned potential PET-MAD choosing the steps, 2 runs (63 atoms): 266 to 3,378 s each on 16 vCPUs (AMD EPYC, Intel Xeon).", "rev-vdW-DF2 relaxation of a slab in our DFT code (60 atoms): 35 s on 16 vCPUs (Intel Xeon).", "rev-vdW-DF2 single point on a slab in our DFT code, with a search for lower electronic states, 3 runs (60 to 63 atoms): 17 to 411 s each on 16 vCPUs (AMD EPYC, Intel Xeon).", "r²SCAN+rVV10 single point on a slab in our DFT code, with a search for lower electronic states, 2 runs (60 to 63 atoms): 61 to 149 s each on 16 vCPUs (AMD EPYC, Intel Xeon).", "optB88-vdW single point on a slab in our DFT code, with a search for lower electronic states, 2 runs (60 to 63 atoms): 24 to 101 s each on 16 vCPUs (AMD EPYC, Intel Xeon).", "RPBE single point on a slab in our DFT code, with a search for lower electronic states, 2 runs (60 to 63 atoms): 27 to 34 s each on 16 vCPUs (Intel Xeon).", "searches for saddles and their ends with a learned potential, and not DFT (63 atoms): 16 s on one shared H100.", "rev-vdW-DF2 force constants of an adsorbate by finite differences in our DFT code (63 atoms): 388 s on 16 vCPUs (Intel Xeon)."]}